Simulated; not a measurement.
{"formula": "MgMoO4", "space_group": "P2/c", "property": "point defect", "of": {"defect": "Li on Mg's site"}, "method": {"name": "r²SCAN supercell at one k-point, searched from several starting structures in PBEsol, relaxed in VASP, given its energies by single points in our DFT code, corrected for its size, and set against HSE06's band edges", "program": "VASP 6.6.1 for the supercells' structures, with our DFT code for their energies, our DFT code for the band edges and the permittivity, and pydefect 0.10.1 for the correction", "known_error": "Twenty-four acceptors' levels were 0.26 eV from measured ones on average, and mostly too deep, and localised holes were up to 0.8 eV too deep; formation energies were 0.5 eV off for Schottky and Frenkel pairs, nearly all in halides, and a like calculation of neutral oxygen vacancies was 0.8 eV off. All those tests but the oxygen vacancies' had VASP's energies for the supercells, and not our DFT code's. The cells weren't relaxed again in our DFT code, which would usually change the energies only slightly. A capture's relaxation and emission peak are more sensitive to that."}, "notes": ["Charges from +1 to −1 were calculated, in a supercell of 96 atoms whose images lie 11.0 Å apart. There, at one mean-value k-point, away from Γ, VASP relaxed nine defect structures with PBEsol, and then, with r²SCAN, the best at each charge that the defect held. A relaxation stops, often at its first step in the second functional, once it is predicted to gain under 4 meV more in the first or 8 meV in the second, and that gain is counted. One that runs out of steps may have up to 50 meV left. The size correction (after Kumagai and Oba) uses a static permittivity of 11.3 to 19.8 by axis.", "The remaining notes are on the crystal's structure and ground state.", "The gap in r²SCAN is typically 20 to 30% too narrow, by our tests."], "caution": "Some of these results are doubtful; see the notes after them.", "structure": {"cell": {"a": 4.691, "b": 5.701, "c": 4.884, "beta": 89.98}, "sites": [["Mg", "2e", 0, 0.177, 0.25], ["Mo", "2f", 0.5, 0.6895, 0.25], ["O", "4g", 0.2438, 0.1217, 0.5975], ["O", "4g", 0.2836, 0.3931, 0.0591]], "relaxed_in": "r²SCAN", "starting_structure": "a calculated one from the Materials Cloud three-dimensional crystals database, as copied in the data set Massive Atomic Diversity"}, "values": {"host_band_gap_eV": 3.95, "stable_charges": null, "transition_levels": [{"charges": "+1/0", "above_valence_band_eV": null, "below_conduction_band_eV": null}, {"charges": "0/-1", "above_valence_band_eV": null, "below_conduction_band_eV": null}], "formation_energy_with_fermi_level_at_valence_band_top_eV": {"+1": null, "0": 1.93, "-1": 2.89}, "formation_energy_with_fermi_level_in_mid_gap_eV": 0.91, "growth_for_these_energies": {"favours_the_defect": "most", "chemical_potentials_from_elements_at_0_K_eV": {"Li": -3.53, "Mg": -5.54}, "in_equilibrium_with": ["O₂ gas at 1000 K and 1 bar", "solid MoO₃ from the Materials Project", "solid Li₂Mg₂Mo₃O₁₂ (structure by analogy)"]}, "unpaired_electrons": {"+1": null, "0": 1, "-1": 0}, "capture_of_a_carrier": {"charge_before": 0, "captures": "electron", "zero_phonon_line_eV": 2.99, "relaxation_energy_eV": 1.21, "mean_phonon_energy_meV": 56, "huang_rhys_factor": 21.6, "classical_barrier_to_nonradiative_capture_eV": 0.65, "emission_peak_if_radiative_eV": 1.77, "emission_width_at_300_K_eV": 0.69}}, "ground_state": {"method": "r²SCAN", "program": "our DFT code", "energy_above_hull_meV_per_atom": 6, "magnetic_order": "none"}, "notes_on_the_results": {"notes": ["Aligned by the mean electrostatic potential, HSE06's valence-band top lies 0.74 eV below r²SCAN's, and its conduction-band bottom 0.29 eV above r²SCAN's, whose gap is 2.91 eV with the supercell's settings. Unless it is said below, a deep level stays put while those edges move, so its depth changes by that edge's shift.", "The formation energies and levels are from single points in our DFT code with r²SCAN, at the same k-point, on the structures that VASP relaxed: the perfect cell's and the defect's at charges of +1 and −1, and also as the trapped hole distorts it. The elements' energies are our DFT code's too, as the chemical potentials are. The structures, the spins, the orbitals that decide which states count and the relaxation that follows a capture are VASP's. So are r²SCAN's own gap and band edges above, and the energy by which the perfect crystal traps a carrier, which therefore compares only roughly with the energies here.", "The level (+1/0) isn't settled, since if the localised hole comes out too deep, it comes out too near the valence band. At the level (0/−1) the hole is localised on a single O (one with 1 Mg and 2 Mo neighbours). Its energy is taken from the orbital that it empties, in the distorted cell with that orbital filled, since r²SCAN would spread it out, and moves with the valence-band top from r²SCAN to HSE06.", "At a charge of −1, it has 6 O at 2.04 to 2.27 Å, where Mg had 6 O at 2.04 to 2.18 Å. At a charge of +1, it has 5 O at 1.99 to 2.23 Å, where Mg had 6 O at 2.04 to 2.18 Å (of which 1 O is now 2.80 Å away), and lies 0.3 Å off the site, and two O have formed a bond of 1.55 Å. At a charge of 0 the defect has the localised hole. 74% of its orbital is on one O, with 7% on another O nearby. The first O's 2 bonds to Mo, of 1.89 to 2.17 Å, lengthen by between 0.10 and 0.20 Å, and its bond to Mg, of 2.04 Å, lengthens by 0.01 Å.", "At a charge of 0 the defect can capture an electron from the conduction-band bottom, which frees 2.99 eV. The atoms then move, by 2.5 amu^½ Å in mass-weighted distance, and give 1.21 eV to phonons, so the emission peaks at 1.77 eV. Of that relaxation, 0.30 eV is the correction for the cell's size, mostly for the ions' polarisation beyond it. The motion and its forces are only those within the cell. By the forces that set off that motion, the phonons' mean energy is 56 meV, and so the Huang–Rhys factor is 22. That makes the band 0.62 eV wide at half its height in the cold, and 0.69 eV at 300 K. The two states' parabolas cross 0.65 eV up, which is the classical barrier to capture without light. Any error in HSE06's gap passes into these energies. Stiff modes rule the phonons' mean energy, so the Huang–Rhys factor is a lower bound. The electron is taken from its band's edge, though by this method it first traps itself in this crystal, by 0.29 eV, which would lower the zero-phonon line by as much. In our tests in GaN, this method's emission peaks were 0.15 to 0.9 eV too low.", "By this method a hole also traps itself in the perfect crystal, by 0.63 eV, so no more than the rest of its depth binds it to the defect.", "O₂ is taken as no richer than at 1000 K and 1 bar, and all else is at 0 K. With the Fermi level less than 1.06 eV below the conduction-band bottom its energy is below zero, so it would form until it had pushed the Fermi level back.", "The charge 0 is stable by only 0.22 eV, which is within this method's error, so it may not be stable at all. This Li has no valence electron left to give once the defect's charge is −1, so at +1 the further holes are on the host's atoms. Only the nearest neighbours are listed, so longer bonds may be left out. In such a compound of Mo, HSE06's gap may be too wide as well as too narrow, and the levels' depths err with it. The edges' error also passes into the formation energies of charged states, and of those with a shallow or localised carrier.", "With two or more holes, this defect may have a lower structure than the search found, since two O atoms can then bond, and not every pair was tried. So the values that this is likeliest to change aren't given, and the others are for the structures that were found.", "The remaining notes are on the crystal's structure and ground state.", "The crystal lies 6 meV per atom above another structure of this formula, a measured one (COD 2300504) in space group C2/m."]}, "run_times": {"this_property": ["Our DFT code, r²SCAN single point, 5 runs: from 7 s (12 atoms, 72 k-points) to 54 s (96 atoms, 1 k-point, charged cell) on 4 vCPUs, summing to 2.9 min.", "Our DFT code, HSE06 single point with band energies (12 atoms, 72 k-points, bands at 5 k-points): 58 s on 16 vCPUs (AMD EPYC).", "Our DFT code, r²SCAN single point with band energies, 2 runs (12 atoms, 160 k-points): 9 s (bands at 18 k-points) and 10 s (bands at 4 k-points) on 4 vCPUs.", "Our DFT code, r²SCAN DFPT Γ-point phonons, permittivity and Born charges with their ground state (12 atoms, 108 k-points, further k-points of its own for the field's response): 21 s on 16 vCPUs (Intel Xeon).", "pydefect, finite-size charge corrections, 17 runs: 2 to 4 s each on 4 vCPUs, summing to 51 s.", "Its runs, timed or not, include those on the perfect crystal, and any on an element, but not those behind its hull of competing phases."]}}